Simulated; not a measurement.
{"formula": "Sr2AgPuO6", "space_group": "C2/m", "property": "refractive index and optical absorption", "method": {"name": "r²SCAN by independent particles, moved to HSE06's gap, without excitons, local fields, phonons or spin–orbit coupling", "program": "dft", "known_error": "We have no test on magnets, and in our tests on 54 other crystals with direct gaps over 1.2 eV, it missed the refractive index measured below the gap by 3% on average."}, "notes": ["In a magnet one shift for all transitions is crude, and those within an ion's own shell, which colour many such crystals, are missing. With Pu, spin–orbit coupling could lower the edge by anything from almost nothing to about 1.2 eV, and no value from this spectrum is corrected for that. If p, d or f levels of Pu form a band edge, spin–orbit coupling mixes them, which can brighten a weak or forbidden transition, though not one that parity forbids. r²SCAN misplaces the f levels of Pu, so the transitions from or to them are unreliable.", "Spin–orbit coupling, which is left out, splits a partly filled f shell, and may change the gap and this spectrum markedly.", "The onsets share the error of HSE06's gap. We have no test on such magnets, and in our tests on four magnetic dioxides of actinides HSE06 missed the measured gap by 0.3 eV on average.", "The remaining notes are on the crystal's structure and ground state.", "A partly filled 5f shell has several states in r²SCAN, and a calculation can end in one that is up to 0.1 eV per atom above the lowest, with another gap and another ranking of the magnetic orders.", "r²SCAN puts the filled 5f levels of plutonium too high and the empty ones too low, so the real gap may be much wider than r²SCAN's, as it was by 1.5 to 2 eV in our tests of three dioxides.", "With spin–orbit coupling a gap in r²SCAN is usually too narrow, so it needn't be nearer the real one than the gap without.", "r²SCAN can choose the wrong magnetic order, or give one to a crystal that really has none."], "caution": "The crystal's structure or ground state is in some doubt; see the notes after the results.", "values": {"refractive_index_at_long_wavelengths": 2.42, "electronic_permittivity": 5.87, "refractive_index_at_589_nm": 3.05, "refractive_index_at_589_nm_by_polarisation": {"nearly perpendicular to the bc plane": 2.63, "at 18° from c": 3.18, "at 18° from b": 3.29}, "birefringence_at_long_wavelengths": 0.146, "birefringence_at_589_nm": 0.659, "abbe_number": null, "onset_of_direct_absorption_at_1_per_μm_eV": 2.13, "onset_above_band_gap_eV": 0.03, "onset_of_direct_absorption_at_10_per_μm_eV": 2.2, "direct_absorption_at_589_nm_per_μm": 0.31, "efficiency_of_an_ideal_solar_cell_0.5_μm_thick_by_direct_absorption_percent": 19.9}, "structure": {"cell": {"a": 10.368, "b": 5.836, "c": 6.003, "beta": 124.11}, "sites": [["Ag", "2a", 0, 0, 0], ["Sr", "4i", 0.2504, 0, 0.731], ["Pu", "2d", 0, 0.5, 0.5], ["O", "4i", 0.2831, 0, 0.1731], ["O", "8j", 0.0643, 0.2609, 0.338]], "relaxed_in": "r²SCAN", "starting_structure": "a calculated one from the Alexandria database"}, "ground_state": {"method": "r²SCAN", "program": "dft", "energy_above_hull_meV_per_atom": 26, "magnetic_order": "antiferromagnetic"}, "notes_on_the_results": {"notes": ["Every transition is moved up by 0.96 eV, which makes the least direct gap 2.10 eV, as in HSE06. That is also its band gap.", "The transition across r²SCAN's least direct gap is weak: its Kane energy 2|p|²/m is 0.05 eV, as a mean over polarisations. The first transition at that point whose mean Kane energy is 1 eV or more lies 1.08 eV higher.", "The polarisations' onsets lie close together: their spread, from where one reaches 1 per μm to where all do, is 0.08 eV.", "Up to 9 eV, the mean ε₂, smoothed by 0.1 eV, has 5 peaks, of which the lowest in energy and the most prominent are 3.3 at 2.3 eV, 6.1 at 3.2 eV, 6.3 at 4.0 eV and 3.4 at 8.0 eV.", "Light of 589 nm lies above the direct gap, so the index there is the real part of a complex one, which we haven't tested and which can change fast with the wavelength. The mean index doesn't rise from 656 nm to 486, where it is 2.74 and 2.64, so it has no Abbe number.", "Sunlight (AM1.5G) offers 12.6 mA/cm² above the band gap of 2.10 eV, of which a film 500 nm thick on a mirror, with no reflection at its front, absorbs 12.0. With only the radiative loss of a perfect absorber with that gap, a film's efficiency would be 19.9%.", "The remaining notes are on the crystal's structure and ground state.", "The ground state's moments on plutonium are the spins alone, without the orbital moments that spin–orbit coupling brings. The real moments on plutonium, and their order, may be quite different, or they may vanish."]}, "run_times": {"this_property": ["HSE06 single point with band energies, 2 runs (20 atoms, 24 k-points, bands at 5 k-points, spin-polarised): 5.9 to 8.7 min each on 16 vCPUs.", "PBEsol+U single point, 2 runs (20 atoms, 8 k-points, spin-polarised): 27 to 30 s each on 4 vCPUs (Intel Xeon).", "PBEsol+U search for the lowest filling of the orbitals (20 atoms, 8 k-points, spin-polarised, light settings): 88 s on 4 vCPUs (Intel Xeon).", "r²SCAN single point with independent-particle optics, 2 runs (20 atoms, 144 k-points, spin-polarised): 3.6 min (1 k-point for the optics, 71 empty bands) and 59 min (107 empty bands, k·p interpolation between the k-points) on 16 vCPUs (Intel Xeon).", "Together these used 21 vCPU-hours."]}}